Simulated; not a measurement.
{"formula": "Mg2SeS", "space_group": "R-3m", "property": "infrared spectrum", "method": {"name": "r²SCAN, from the harmonic vibrations at Γ and the Born charges", "program": "dft", "known_error": "In our tests of r²SCAN on 200 measured infrared and Raman lines of 41 crystals, half of the frequencies were within 1.6% and nine in ten within 7%, soft ones worst, but no intensity was compared with a measurement."}, "notes": ["By symmetry, the optical modes are A1g + Eg, seen in Raman spectra alone; and 2A2u + 2Eu, seen in infrared spectra alone.", "Only a few kinds of bond are examined in naming a mode's motion, so it may also stretch others.", "The lines are at their harmonic, transverse frequencies. Stability away from Γ wasn't calculated. Intensities are areas, averaged over directions and for a mole of the formula as it's written. A relative one has the largest as 100, and is null where symmetry forbids the line. Brackets give the direction of the field that is absorbed. Only the main shares of the kinetic energy are given.", "The remaining notes are on the crystal's structure and ground state.", "The gap in r²SCAN is typically 20 to 30% too narrow, by our tests."], "values": {"infrared_active_lines": 4, "strongest_line_cm-1": 207, "its_intensity_km_per_mol": 1366, "total_intensity_km_per_mol": 2070, "highest_polar_longitudinal_frequency_cm-1": 367, "lines": [{"frequency_cm-1": 136, "symmetry": "Eu (⊥ c)", "relative_intensity": 0, "raman_active": false, "kinetic_energy": "S 49%, Se 44%"}, {"frequency_cm-1": 191, "symmetry": "Eg", "relative_intensity": null, "raman_active": true, "kinetic_energy": "Mg 100%"}, {"frequency_cm-1": 196, "symmetry": "A2u (∥ c)", "relative_intensity": 35, "raman_active": false, "kinetic_energy": "Mg 63%, Se 37%", "motion": "stretches Mg–Se"}, {"frequency_cm-1": 207, "symmetry": "Eu (⊥ c)", "relative_intensity": 100, "raman_active": false, "kinetic_energy": "Mg 62%, S 31%", "motion": "stretches Mg–S"}, {"frequency_cm-1": 251, "symmetry": "A2u (∥ c)", "relative_intensity": 16, "raman_active": false, "kinetic_energy": "S 80%", "motion": "stretches Mg–S"}, {"frequency_cm-1": 350, "symmetry": "A1g", "relative_intensity": null, "raman_active": true, "kinetic_energy": "Mg 100%", "motion": "stretches Mg–Se and Mg–S"}]}, "structure": {"cell": {"a": 3.775, "c": 18.497}, "sites": [["Mg", "6c", 0, 0, 0.2469], ["Se", "3a", 0, 0, 0], ["S", "3b", 0, 0, 0.5]], "relaxed_in": "r²SCAN", "starting_structure": "a calculated one from the Alexandria database"}, "ground_state": {"method": "r²SCAN", "program": "dft", "energy_above_hull_meV_per_atom": 19, "magnetic_order": "none"}, "notes_on_the_results": {"notes": ["The Born charges, as means over directions and each element's atoms, are 2.36 for Mg, −2.30 for Se and −2.42 for S."]}, "run_times": {"this_property": ["r²SCAN DFPT Γ-point phonons, permittivity and Born charges with their ground state (4 atoms, 108 k-points, further k-points of its own for the field's response): 18 s on 4 vCPUs (AMD EPYC)."]}}